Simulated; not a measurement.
{"property": "core-level binding energies and their shifts (XPS)", "molecule": "Si(OMe)4", "molecule_name": "tetramethoxysilane", "structure_from": "One conformer of a single free molecule, which r²SCAN+rVV10 in our DFT code relaxed from the learned potential OrbMol's. Some such vapours are largely dimers, and some of these compounds may never have been made.", "series": ["Core levels of the methoxysilanes, as free molecules, changing the number of methoxy groups", "Core levels of the compounds SiX4, as free molecules, changing the ligands", "Core levels of the compounds M(OMe)4, as free molecules, changing the central atom M"], "definition": "A binding energy is the energy that takes one electron out of that atom's core shell, with the other electrons relaxed and the nuclei held, as in the main line of an X-ray photoelectron spectrum (XPS). It counts from the vacuum level. A shift is this line less the other, so that a positive one is a higher binding energy. Its initial-state part is the change in the depth of the shell's Kohn–Sham level without a hole, and its final-state part is the rest, which is negative where the hole is better screened. Satellites, multiplets and vibrations are left out.", "method": "Plane-wave PAW DFT in VASP 6.6.1, in r²SCAN, HSE06, RPBE and PBEsol, all on that one structure, with a cutoff of 450 eV, real-space projectors, Gaussian smearing of 0.05 eV and a cube 17 Å wide, with the Coulomb kernel cut off. The PAW files are Si_GW, C, O and H. Each energy is the difference of two self-consistent total energies, with and without the hole (ΔSCF). The hole is spherical and has no spin, and the rest of the core is frozen. The runs have no spin. The electron leaves the molecule. With a hole the bands' fillings are held, with few or no empty bands, so VASP's warnings of too few bands and of their order are expected. The energy is minimised until a step gains under 3 meV, or for at most 40 steps (twice, if those still gain over 30), in PBEsol from the ground state's orbitals, and then in each other functional from the last one's. That aims at the state which grows out of the ground state, though where the hole pulls an empty level down, electrons can drift into it. Charges are Bader's, from critic2, and count the hole's own. They're only a rough guide to a shift, since a hole makes its atom's basin swell, and the border between two atoms of one element moves easily.", "scale": "The calculation gives only differences, so each functional is made to match one measured line of each element, which no shift depends on: Si 2p3/2 at 107.1 eV in SiH4 gas (our estimate from the 107.3 eV that Ozaki et al., 2016 give for Si 2p, which we take for the doublet's centre); C 1s at 290.84 eV in CH4 gas (as given by Wang and Chong, 2025); O 1s at 539.9 eV in H2O gas (as given by Ozaki et al., 2016).", "known_errors": "Our lab check was on free molecules. r²SCAN missed 90 measured shifts between two gases or two atoms of one by 0.14 eV on average, or 7% of their mean size (HSE06 by 0.16 eV, RPBE by 0.21 eV and PBEsol by 0.17 eV), and by 0.8 at most, and had the right sign in 86 of the 86 of 0.2 eV or more. That met our own marks. On the molecules by which we chose the PAW files, r²SCAN's shifts differed on average from those of all-electron PySCF, whose whole core relaxes, by 0.18 eV for Si (7%; 6 molecules; 0.11 eV in the final-state part alone), 0.05 eV for C (1%; 10 molecules; 0.03 eV in the final-state part alone) and 0.03 eV for O (2%; 8 molecules; 0.05 eV in the final-state part alone). A line also depends on its structure: bonds 0.02 Å shorter moved one molecule's Hf 4f by 0.22 eV.", "lines": [{"line": "Si 2p3/2", "atom": "Si1", "which_is": "Si bonded to 4 O", "atoms_like_it_with_itself": 1, "bond_lengths_ang": {"O": [1.62, 1.62, 1.62, 1.62]}, "binding_energy_eV": {"r²SCAN": 107.75, "HSE06": 107.79, "RPBE": 107.56, "PBEsol": 107.6}, "shifts": [{"from": "free SiH4's Si bonded to 4 H", "eV": {"r²SCAN": 0.65, "HSE06": 0.69, "RPBE": 0.46, "PBEsol": 0.5}, "initial-state_part_in_r²SCAN_eV": 0.71, "final-state_part_in_r²SCAN_eV": -0.06}], "in_r²SCAN": {"bader_charge_without_and_with_the_hole_e": [3.19, 3.42]}}, {"line": "C 1s", "atom": "C2", "which_is": "C bonded to 3 H and O", "atoms_like_it_with_itself": 4, "bond_lengths_ang": {"H": [1.09, 1.09, 1.09], "O": [1.42]}, "binding_energy_eV": {"r²SCAN": 292.24, "HSE06": 292.26, "RPBE": 292.13, "PBEsol": 292.19}, "shifts": [{"from": "free CH4's C bonded to 4 H", "eV": {"r²SCAN": 1.4, "HSE06": 1.42, "RPBE": 1.28, "PBEsol": 1.35}, "initial-state_part_in_r²SCAN_eV": 1.79, "final-state_part_in_r²SCAN_eV": -0.39}], "in_r²SCAN": {"bader_charge_without_and_with_the_hole_e": [0.56, -0.57]}}, {"line": "O 1s", "atom": "O3", "which_is": "O bonded to C and Si", "atoms_like_it_with_itself": 4, "bond_lengths_ang": {"C": [1.42], "Si": [1.62]}, "binding_energy_eV": {"r²SCAN": 538.0, "HSE06": 537.98, "RPBE": 537.89, "PBEsol": 538.11}, "shifts": [{"from": "free H2O's O bonded to 2 H", "eV": {"r²SCAN": -1.9, "HSE06": -1.92, "RPBE": -2.01, "PBEsol": -1.79}, "initial-state_part_in_r²SCAN_eV": -0.28, "final-state_part_in_r²SCAN_eV": -1.62}], "in_r²SCAN": {"bader_charge_without_and_with_the_hole_e": [-1.38, -0.76]}}], "agreement_of_the_functionals": {"shifts_whose_sign_they_agree_on": 3, "shifts_whose_sign_they_disagree_on": 0, "their_mean_span": "0.19 eV, or 15% of the shifts' mean size"}, "structure": {"about": "In Å. The atoms with lines are numbered.", "atoms": ["Si1 0.00 0.00 0.00", "C2 2.36 -1.17 -0.48", "O3 1.02 -0.90 -0.89", "C -1.31 -1.85 1.43", "O -0.47 -0.70 1.39", "H -1.43 -2.14 2.47", "H -2.29 -1.63 0.99", "H -0.86 -2.68 0.88", "C -1.29 0.69 -2.24", "O -1.34 0.23 -0.89", "H -2.32 0.78 -2.59", "H -0.80 1.66 -2.31", "H -0.76 -0.02 -2.88", "H 2.81 -1.81 -1.23", "H 2.38 -1.69 0.48", "H 2.94 -0.25 -0.40", "C 0.24 2.33 1.29", "O 0.78 1.37 0.39", "H -0.72 2.71 0.94", "H 0.11 1.90 2.29", "H 0.94 3.16 1.35"]}, "run_times": ["the ground state of a molecule in VASP, in PBEsol and then RPBE and then r²SCAN and then HSE06 (21 atoms): 362 s on 16 vCPUs (AMD EPYC).", "a core hole of a molecule in VASP, in PBEsol and then RPBE and then r²SCAN and then HSE06, 3 runs (21 atoms): 182 to 266 s each on 16 vCPUs (AMD EPYC, Intel Xeon)."]}